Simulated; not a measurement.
{"formula": "CeC2", "space_group": "I4/mmm", "property": "relaxed structure and ground state", "method": {"name": "r²SCAN", "program": "VASP 6.6.1", "in_general": "The crystal is relaxed with density functional theory in VASP, a plane-wave PAW code, using r²SCAN, a meta-GGA functional, with spin. DFT starts from a learned potential's guess (PET-MAD or PET-OMat) where that lies near the starting structure, and from the starting structure too where the guess goes far. A few collinear magnetic orders are tried wherever a moment survives, and the relaxation keeps the starting symmetry unless such an order lowers it. All this is at 0 K, for perfectly ordered crystals, without zero-point energy, spin–orbit coupling, a Hubbard U or long-range dispersion forces. VASP gives the energies, forces and stresses, and our own optimiser moves the atoms and the cell, with the stress corrected for the finite cutoff."}, "notes": ["r²SCAN leaves the 4f electron of trivalent Ce at the Fermi level, which can make an insulator a metal. A partly filled 4f shell has several states in r²SCAN, and a calculation can end in one that is up to 0.1 eV per atom above the lowest."], "structure": {"cell": {"a": 3.829, "c": 6.405}, "sites": [["Ce", "2a", 0, 0, 0], ["C", "4e", 0, 0, 0.3987]], "relaxed_in": "r²SCAN", "starting_structure": "a measured one from the Crystallography Open Database", "before_relaxation": {"space_group": "I4/mmm", "cell": {"a": 3.875, "c": 6.477}, "sites": [["Ce", "2a", 0, 0, 0], ["C", "4e", 0, 0, 0.4011]]}}, "values": {"volume_Å3_per_atom": 15.65, "density_g_per_cm3": 5.81, "formation_energy_eV_per_atom": -0.311, "cohesive_energy_eV_per_atom": 6.72, "band_gap_eV": 0.0, "magnetic_order": "antiferromagnetic", "net_spin_moment_μB_per_formula_unit": 0.0, "largest_atomic_spin_moment_μB": 0.77}, "measured": ["Measured at an unlisted temperature: a = 3.875 Å and c = 6.477 Å (Atoji, Journal of Chemical Physics 46, 1891, 1967; COD 1528322). The relaxed volume is 3.5% smaller. In the measured cell, the relaxed fractional coordinates put every atom within 0.02 Å of its measured place."], "notes_on_the_results": {"notes": ["Relaxed CeC₂: space group I4/mmm, 3 atoms in the primitive cell, 15.65 Å³ per atom, 5.81 g/cm³", "Neighbours: Ce has 10 C (2 at 2.55 and 8 at 2.78 Å) and 4 Ce at 3.83 Å. C has 1 C at 1.30 Å and 5 Ce (1 at 2.55 and 4 at 2.78 Å).", "Formation energy: −0.311 eV per atom, from fcc Ce (space group Fm-3m) and graphite (space group P6_3/mmc).", "Cohesive energy: 6.72 eV per atom, from free atoms. The elements' own are Ce 4.00, C 7.61. These all leave out spin–orbit coupling, which usually lowers a free atom's energy more than a bound one's, and so would probably lower the crystal's cohesive energy.", "Magnetism: undecided, since the lowest states are too close to rank with confidence. One has a net moment of 0.9 μB per formula unit, and the results here are for another, which is antiferromagnetic, with no net moment. Spins are parallel out to 3.83 Å, and opposed in half of the Ce–Ce pairs at 4.19 Å and in none at 5.42 Å. The spins form (001) layers 3.2 Å apart, two up and two down. The moments within atomic spheres, whose radii are about 0.4 of each atom's shortest bond and so grow with it, are Ce ±0.77 μB.", "This is the lowest state found from nine collinear starts. On the structure relaxed from parallel spins, rougher runs with fewer k-points give the states these energies in meV per Ce, by the share of Ce–Ce pairs that are opposed: this order (none at 3.83 Å and half at 4.19 Å), −2.0; parallel, 0; half at 3.83 Å and half at 4.19 Å, +84; no moments, +116. With the full k-points, and relaxed only where that promised a gain, this state lies 3.2 meV per Ce below parallel spins. This order promised next to none, so its structure is the one to which the parallel start relaxed.", "Band gap (r²SCAN): none, so it is a metal. The density of states at the Fermi level, averaged over about 0.1 eV, is 0.72 per eV per atom."]}, "run_times": {"this_calculation": ["VASP, r²SCAN single point, 10 runs (light settings): from 26 s (3 atoms, 8×8×8 k-mesh) to 1.8 h (12 atoms, 128 k-points, spin-polarised) on 4 vCPUs, summing to 3.2 h.", "VASP, r²SCAN single point, 3 runs (12 atoms, spin-polarised): from 8.8 min to 23 min (both of those: 270 k-points) on 16 vCPUs, summing to 47 min.", "The learned potential PET-OMat, finite-difference Hessian to precondition DFT's relaxation, 9 runs: from 7 s (12 atoms) to 13 s (3 atoms) on 4 vCPUs, summing to 99 s.", "VASP, r²SCAN relaxation, 2 runs (3 atoms, 432 k-points): 92 s (4 steps) and 26 min (spin-polarised, 6 steps) on 4 vCPUs.", "VASP, r²SCAN relaxation, 7 runs: from 67 s (3 atoms, 2,400 k-points, 2 steps) to 47 min (12 atoms, 270 k-points, spin-polarised, 7 steps) on 16 vCPUs, summing to 2.2 h.", "VASP, r²SCAN single point with band energies (12 atoms, 588 k-points, bands at 85 k-points, spin-polarised): 10 min on 16 vCPUs (AMD EPYC).", "Together these used 65 vCPU-hours."]}}